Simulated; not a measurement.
{"formula": "VMoCoPt", "space_group": "Pmmm", "property": "Bader charges", "method": {"name": "r²SCAN, with Bader's analysis of the density", "program": "our DFT code", "known_error": "In our tests on over 100 crystals, our DFT code's and VASP's mean charges of an element differed by 0.01 e in the median, and by about 0.3 e at most, in perchlorates, where our DFT code's match a calculation with all the electrons."}, "notes": ["A Bader charge is not an oxidation state: in a salt it's usually smaller, and in an alloy it also counts how the atoms share the space.", "Our own script averages the atoms' charges, and gives any maximum of the density on a bond between two like atoms of a non-metal or metalloid to those atoms.", "Electrons between the atoms, as in an electride, count as an atom's unless the density has a maximum there.", "The values leave out spin–orbit coupling.", "The remaining notes are on the crystal's structure and ground state.", "r²SCAN puts the magnetic metals Cr, Fe and Co too low in energy beside many of their compounds, so one that has been made can seem unstable, most of all where that element is among its competing phases.", "r²SCAN can give a metal moments that are too large, or that the real one lacks, and can choose the wrong order."], "values": {"mean_charges_e": {"V": 1.08, "Mo": 0.47, "Co": -0.16, "Pt": -1.39}, "mean_basin_volumes_Å3": {"V": 9.5, "Mo": 14.1, "Co": 11.7, "Pt": 18.8}}, "structure": {"cell": {"a": 3.653, "b": 3.834, "c": 3.859}, "sites": [["V", "1a", 0, 0, 0], ["Mo", "1f", 0.5, 0.5, 0], ["Co", "1g", 0, 0.5, 0.5], ["Pt", "1d", 0.5, 0, 0.5]], "relaxed_in": "r²SCAN", "starting_structure": "a calculated one from the Alexandria database"}, "ground_state": {"method": "r²SCAN", "program": "our DFT code", "energy_above_hull_meV_per_atom": 102, "magnetic_order": "antiferromagnetic"}, "run_times": {"this_property": ["Our DFT code, r²SCAN single point with Bader charges (8 atoms, 800 k-points, spin-polarised): 33 s on 16 vCPUs (AMD EPYC)."]}}